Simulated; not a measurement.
{"formula": "CrIr8", "space_group": "I4/mmm", "property": "magnetocrystalline anisotropy and orbital moments", "method": {"name": "r²SCAN with spin–orbit coupling, in the projected form, by second variation, summed by tetrahedra", "program": "dft", "known_error": "On 20 ferromagnetic metals in our tests, given their measured structures and orders, it had the measured easy direction for 16 and the anisotropy constant within a factor of two for 10, but another order can reverse its sign. r²SCAN has no unique form for spins that can tilt. On 60 random magnets with small cells, in the DFT code but with smearing, older PAW data and coarser k-meshes, the spin–orbit part in its multicollinear form, which we trust less, differed from the projected form's by a median of 21%, and had the other sign for 6. In the projected form, second variation came within 10% of self-consistent runs for 56 of the 58 of those that had both."}, "notes": ["With so heavy an element, second variation can be a third off a self-consistent result.", "The anisotropy is for 0 K, and includes the dipolar energy. We haven't tested the orbital moments against measurements.", "An element's sites are numbered as they come in the structure.", "The remaining notes are on the crystal's structure and ground state.", "r²SCAN puts the magnetic metals Cr, Fe and Co too low in energy beside many of their compounds, so one that has been made can seem unstable, most of all where that element is among its competing phases.", "r²SCAN can give a metal moments that are too large, or that the real one lacks, and can choose the wrong order."], "structure": {"cell": {"a": 8.122, "c": 3.822}, "sites": [["Cr", "2a", 0, 0, 0], ["Ir", "8h", 0.3368, 0.3368, 0], ["Ir", "8i", 0.3308, 0, 0]], "relaxed_in": "r²SCAN", "starting_structure": "a calculated one, made by putting other elements into a structure from the Materials Project or the Crystallography Open Database and relaxing it with the learned potential PET-OMat"}, "values": {"anisotropy_constant_MJ_per_m3": -3.56, "anisotropy_energy_meV_per_magnetic_atom": -2.8, "easy_plane_at_right_angles_to": "c", "direction_is_clear_of_the_k_point_error": true, "orbital_moments_μB": {"spins along c": {"Cr": 0.073, "Ir1": 0.038, "Ir2": 0.035}, "spins along a": {"Cr": 0.091, "Ir1": 0.043, "Ir2": 0.032}}}, "ground_state": {"method": "r²SCAN", "program": "dft", "energy_above_hull_meV_per_atom": 33, "magnetic_order": "ferrimagnetic"}, "notes_on_the_results": {"notes": ["Spin–orbit coupling is added to the collinear state by second variation. In r²SCAN the spin moments within atomic spheres are Cr 2.04, Ir1 −0.23, Ir2 −0.18 μB.", "The spins lie in the plane at right angles to c. Along c they cost 2.80 meV per magnetic atom more, so K = −3.56 MJ/m³, to within about 0.11 from the k-points and how they are summed.", "In meV per magnetic atom, the energy along a less that along c is made of −2.78 from spin–orbit coupling in second variation with smearing, −0.03 from removing the smearing and +0.01 from the dipolar fields between the atoms (without a sample's shape). Half the change in each element's spin–orbit energy is Cr +0.11, Ir −2.49. That splits what two elements cause together equally between them, and would add up to the first part if second order were exact.", "Orbital moments are means over a site's atoms, projected on orthogonalised (Löwdin) atomic orbitals, in second variation, and positive where parallel to the atom's spin.", "The dipolar part is summed over the spin density of the run without spin–orbit coupling. It leaves out each atom's field on itself, taking an atom to be all the points that lie nearest to it.", "In its projected form, r²SCAN sees the spin density only along the direction that is being tested, so a tilt of the spins away from that direction has no exchange field.", "The finest k-mesh has 2,880 points. The directions' energies are summed on it by tetrahedra, which have no smearing but converge more slowly with the k-mesh. The density, the spin and orbital moments and the elements' shares have a Gaussian smearing of 0.1 eV. The PAW data and the cutoff, of 627 eV, are the defaults of the DFT code."]}, "run_times": {"this_property": ["r²SCAN single point (9 atoms, 360 k-points, spin-polarised): 34 s on 4 vCPUs (Intel Xeon).", "NumPy and SciPy, dipolar sum over the spin density: 8 s on 4 vCPUs (Intel Xeon).", "r²SCAN single point with force-theorem magnetic anisotropy, continued from the converged state (9 atoms, 360 k-points, 2,880-point k-mesh for the non-self-consistent bands, spin-polarised): 5.2 min on 4 vCPUs (Intel Xeon).", "Together these used 24 vCPU-minutes."]}}